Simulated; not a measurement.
{"formula": "Pd5CdP", "space_group": "P4/mmm", "property": "surface energy and work function", "of": {"face": "(1 0 0)", "termination": "half a plane of Pd2Cd, with Pd3P at 1.97 Å beneath it as cut"}, "method": {"name": "r²SCAN on a slab", "program": "dft", "known_error": "In our r²SCAN tests, work functions were 0.2 eV too low on average and up to 0.7 (37 faces of 16 crystals), and five elements' mean surface energies within 21% of measurement; compounds' are untested."}, "notes": ["The surface stress is rough: in our test on one face of a metal, it went from 0.8 to 1.9 N/m with the mesh and the thickness.", "The cut leaves half of one plane on each side, and a face that ends in a whole plane can have very different values.", "The cut breaks 25.4 Pd–Pd (2.78 to 2.88 Å), 14.5 Pd–Cd (2.78 to 2.88 Å) and 7.3 Pd–P (2.41 Å) bonds per nm², for the two new faces together.", "The slab is bare and stoichiometric. A learned potential (PET-OMat) chose its cut and starting positions, from which r²SCAN relaxed it. A reconstruction may have been missed, and no other thickness was tried."], "structure": {"cell": {"a": 3.936, "c": 6.996}, "sites": [["Pd", "1a", 0, 0, 0], ["Pd", "4i", 0, 0.5, 0.3006], ["Cd", "1c", 0.5, 0.5, 0], ["P", "1b", 0, 0, 0.5]], "relaxed_in": "r²SCAN", "starting_structure": "a calculated one from the Materials Project", "slab": {"atoms": 56, "thickness_A": 15.7, "surface_cell": {"a": 3.94, "b": 13.99, "gamma": 90.0}}}, "values": {"surface_energy_J_per_m2": 1.53, "work_function_eV": 4.48, "tensile_surface_stress_averaged_over_directions_N_per_m": 1.7, "outer_atoms_move_out_from_slab_middle_A": {"Pd": -0.17, "Cd": -0.06}}, "ground_state": {"method": "r²SCAN", "program": "dft", "energy_above_hull_meV_per_atom": 0, "magnetic_order": "none"}, "notes_on_the_results": {"notes": ["Another cut of this face gives 1.48 J/m², as the mean of its two sides."]}, "run_times": {"this_property": ["The learned potential PET-OMat, first guess at the structure, which DFT may not use (7 atoms): 9 s on 4 vCPUs (AMD EPYC).", "The learned potential PET-OMat, screening and relaxations of candidate slabs, 3 runs (at most 112 atoms): from 34 s (1 face) to 2.9 min (13 faces) on 16 vCPUs, summing to 4.2 min.", "r²SCAN relaxation in a fixed cell, 5 runs (cell with vacuum): from 28 s (28 atoms, 49 k-points, 4 steps) to 91 s (56 atoms, 25 k-points, 5 steps) on 16 vCPUs (AMD EPYC), summing to 4.5 min.", "r²SCAN single point, 8 runs: from 18 s (14 atoms, 10×10×10 k-mesh) to 94 s (56 atoms, 56 k-points, cell with vacuum) on 16 vCPUs, summing to 6.3 min.", "r²SCAN single point, 2 runs (7 atoms): 22 s (1,904 k-points) and 31 s (1,862 k-points) on 4 vCPUs (AMD EPYC).", "Together these used 4.1 vCPU-hours.", "These runs were for 5 cuts of its faces together."]}}